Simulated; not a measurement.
{"material": "amorphous SiO₂/largely crystalline HfO₂ with an oxide layer of 75% U and 25% Yb", "family": "dipole layers between amorphous silica and largely crystalline hafnia", "design": {"dopant": "U", "codopant": "Yb", "share": 25}, "added_cations_1e14_per_cm2": {"U": 5.44, "Yb": 1.81}, "method": "Learned potentials made this structure. NEP89 quenched the two films, and PET-MAD relaxed them, and then, with every mass set to 25 u, melted the middle of the stack at 5000 K, held it at 3200 K for 4.5 ps, cooled it to 1400 K in 9 ps and then to 100 K, and relaxed it. r²SCAN in VASP at 420 eV (PAW, Γ point, dipole correction) then relaxed it for up to 12 steps, towards 0.12 eV/Å. Atoms tagged 0 stayed where the potentials put them, and those tagged 2 moved as one body. A threshold shift is the vacuum step of a blank, which is the same stack with a layer of HfO₂, less this stack's. The learned potential is poor for open 4f shells, so it melted Lu in place of Yb, and only the DFT relaxation tells the two apart. There Yb is trivalent, with its 4f electrons held in the core, so their levels are left out of the gap. Our DFT code has no PAW file of Eu, Gd or Yb with 4f in the core, so VASP calculated these cells. The undoped ones are our DFT code's.", "check_against_measurements": "This method missed its check: for six elements, differences between mean shifts were 0.32 V off, where 0.25 was allowed and predicting no change gives 0.44. That supports a large change's direction, and not its size. The other quantities are unchecked. No measured shift was compared for U. No measured shift was compared for Yb.", "limits": "There is no silicon channel, gate metal or fixed charge, and the layer was put at the interface by hand. The potentials have no explicit long-range electrostatics. PET-MAD's energies favour large dipoles more than r²SCAN's do, so it probably exaggerates differences between layers. The slab's free faces can set its gap. The melt's height is fixed by an assumed volume for each oxide, which the added thickness mostly repeats.", "note": "This is one small glass. Its step scatters from glass to glass by 0.6 to 1.2 V, depending on the layer, so only the mean of many is a prediction. A state's shares are of its weight inside VASP's PAW spheres, and another division would give other shares.", "zero_of_the_shifts": "The blank only adds HfO₂ to HfO₂, which should shift nothing, yet its vacuum step lies 0.26 ± 0.05 V from that of the stack with no layer, for an unknown cause. So the zero of these shifts is unsure by about that much, and those from the blank were mostly more negative than the measured ones. This layer's mean shift is negative from the blank and positive from the stack with no layer, so the calculation doesn't show which way it moves a threshold.", "threshold_shift_of_all_cells_V": {"mean": -0.079, "standard_error": 0.065, "cells": 127, "mean_from_the_stack_with_no_layer": 0.186}, "r2SCAN": {"vacuum_step_hafnia_less_silica_eV": -1.311, "slab_gap_eV": 1.648, "highest_filled_state_shares": {"O": 0.9, "Si": 0.0, "Hf": 0.1, "U": 0.0, "Yb": 0.0}, "lowest_empty_state_shares": {"O": 0.03, "Si": 0.0, "Hf": 0.0, "U": 0.97, "Yb": 0.0}, "threshold_shift_V": -0.364, "largest_force_left_eV_per_angstrom": 1.536, "dopants": {"U": {"effective_coordination_number": 4.92, "oxygen_bond_angstrom": 2.036, "share_of_its_oxygens_on_Si": 0.35, "share_of_its_oxygens_on_Hf": 0.31}, "Yb": {"effective_coordination_number": 4.85, "oxygen_bond_angstrom": 2.157, "share_of_its_oxygens_on_Si": 0.4, "share_of_its_oxygens_on_Hf": 0.5}}, "Si_O_Si_bridges": 36, "oxygens_on_one_Si": 24, "O_O_bonds": 0}, "structure_from_the_learned_potentials": {"cell_angstrom": [10.5, 10.5, 30.0], "elements": "O O O Si O O O Si Si Si O O O O Si O O O O O O O O O O Si Si O O O Si Si O Si O O Si O O O Si Si Si O Si O O Si O O O O O O O O Si O Si O O Si Si O Si O Si Si O Si O O O Hf O O Hf O O Hf O O O Hf O O Hf Hf Hf O O Hf Hf O O O Hf Hf O O O O O O O Hf O Hf Hf Hf O O O O O O O Hf O O Hf O O Hf O Hf O O O Hf Hf O Hf O O O O O O O O Hf Hf O O O O O O O O O U O U O O O U O O U O O O Yb O U O O Yb O U", "tags": "10011101101011011000001010011010111000100000101001110010001011000011011122122111111212222111221121222212211112121222111122112111111121211222212111111111111111111111111111111", "positions_angstrom": [[6.87, 4.462, 11.819], [8.244, 7.063, 5.089], [1.873, 1.411, 6.908], [6.859, 2.991, 11.055], [2.395, 7.032, 12.831], [2.308, 6.256, 10.082], [1.326, 9.439, 7.177], [5.95, 5.484, 12.693], [9.777, 2.312, 9.697], [7.905, 9.722, 8.384], [0.219, 2.985, 10.962], [9.821, 8.393, 6.367], [4.363, 5.205, 12.728], [8.914, 1.281, 17.211], [4.308, 3.884, 6.297], [2.9, 3.208, 17.148], [5.602, 3.194, 10.042], [9.495, 9.501, 8.714], [7.973, 9.884, 5.174], [5.726, 4.216, 5.574], [7.394, 2.097, 5.441], [3.8, 10.243, 7.402], [0.843, 8.919, 11.421], [7.485, 3.846, 7.49], [7.493, 5.908, 9.278], [7.238, 3.66, 5.878], [0.405, 1.994, 6.657], [0.039, 0.799, 10.211], [1.896, 4.455, 12.53], [1.698, 5.361, 7.644], [0.918, 7.627, 12.372], [2.68, 9.256, 8.025], [2.862, 3.794, 10.074], [1.257, 10.362, 10.755], [8.192, 2.377, 10.294], [7.784, 0.582, 7.504], [1.443, 4.853, 6.114], [3.001, 4.612, 5.603], [6.511, 1.99, 12.28], [8.394, 4.509, 5.099], [8.338, 4.94, 8.348], [3.43, 1.327, 7.298], [1.965, 6.646, 8.583], [0.536, 7.417, 8.64], [2.869, 5.521, 13.256], [4.382, 4.26, 7.901], [9.576, 4.225, 9.257], [0.031, 8.687, 7.77], [7.431, 8.528, 7.346], [2.272, 9.847, 9.534], [2.014, 0.607, 12.024], [0.29, 8.067, 13.841], [0.649, 3.451, 6.021], [0.347, 5.81, 5.31], [7.068, 9.466, 9.7], [4.195, 2.248, 6.21], [9.213, 5.822, 5.625], [9.158, 5.789, 7.252], [2.965, 6.722, 20.044], [9.852, 1.128, 5.777], [8.586, 8.021, 12.138], [5.52, 1.944, 13.561], [8.248, 0.815, 5.95], [3.086, 7.684, 7.964], [8.273, 8.459, 5.93], [10.147, 2.132, 8.053], [10.031, 5.461, 19.426], [4.197, 3.36, 9.263], [3.798, 1.894, 8.77], [2.638, 1.18, 13.4], [3.999, 1.957, 12.991], [8.715, 8.692, 16.098], [9.22, 1.067, 22.635], [5.296, 9.903, 23.336], [2.062, 7.611, 19.089], [4.022, 2.761, 24.534], [5.496, 6.224, 23.023], [3.242, 10.1, 19.637], [5.716, 9.615, 21.25], [6.939, 8.247, 17.037], [4.188, 5.754, 16.919], [9.53, 7.955, 22.204], [0.505, 5.68, 16.464], [2.916, 7.786, 24.28], [8.291, 9.56, 20.471], [1.128, 4.437, 22.84], [5.39, 2.69, 22.993], [7.85, 1.024, 24.172], [0.458, 6.433, 22.823], [3.466, 5.274, 19.358], [5.697, 3.824, 17.854], [6.551, 4.439, 15.898], [2.676, 4.44, 24.143], [3.477, 9.741, 24.728], [8.889, 3.759, 22.333], [7.207, 6.971, 21.986], [0.057, 2.635, 23.1], [4.459, 2.293, 18.392], [6.095, 8.172, 23.825], [6.944, 6.011, 24.521], [3.882, 4.344, 22.498], [6.41, 4.409, 22.616], [2.137, 6.195, 21.331], [8.81, 9.545, 24.134], [1.221, 8.381, 23.37], [2.239, 4.033, 20.789], [5.754, 0.667, 19.032], [5.536, 5.887, 18.697], [7.722, 3.756, 20.675], [8.071, 7.645, 23.695], [9.416, 1.888, 14.328], [9.218, 2.694, 24.653], [6.743, 7.915, 19.026], [1.545, 2.77, 24.706], [1.646, 6.195, 24.584], [1.2, 0.778, 23.165], [0.716, 2.733, 20.962], [4.936, 9.267, 19.447], [4.92, 8.709, 17.371], [4.501, 7.293, 20.048], [10.307, 9.874, 22.572], [3.949, 7.814, 22.622], [2.202, 7.635, 16.166], [1.946, 1.379, 16.262], [6.233, 0.081, 24.911], [4.839, 10.039, 15.722], [3.889, 0.869, 16.947], [8.49, 1.934, 20.009], [1.218, 0.904, 18.135], [8.324, 7.585, 20.407], [7.051, 0.652, 20.586], [8.271, 10.027, 13.977], [7.982, 4.337, 24.019], [3.371, 2.689, 19.936], [6.513, 0.962, 22.607], [1.0, 4.766, 19.106], [6.864, 5.426, 19.995], [6.743, 2.776, 24.502], [9.374, 6.07, 24.031], [3.899, 0.964, 22.658], [4.101, 6.052, 24.542], [1.433, 9.631, 19.147], [2.775, 1.16, 24.304], [9.383, 6.813, 18.811], [0.227, 8.77, 17.73], [0.442, 9.936, 20.728], [9.061, 4.188, 19.1], [5.726, 3.1, 14.681], [6.733, 10.294, 16.617], [6.148, 8.294, 15.04], [6.498, 5.62, 14.216], [0.402, 2.935, 16.484], [7.784, 7.734, 13.857], [3.052, 0.102, 14.632], [10.241, 3.718, 14.834], [8.36, 3.855, 15.863], [6.703, 6.214, 17.022], [5.812, 0.568, 14.345], [0.356, 8.26, 15.896], [6.222, 6.992, 12.129], [6.097, 2.618, 20.86], [1.051, 4.711, 10.677], [1.687, 2.163, 14.32], [9.698, 4.364, 13.267], [0.158, 6.38, 11.62], [10.278, 2.371, 18.945], [9.89, 5.84, 21.012], [8.542, 0.512, 15.565], [2.6, 5.186, 14.814], [0.43, 10.401, 15.692], [7.356, 7.564, 10.458], [8.877, 6.517, 14.76], [2.35, 5.417, 16.906]]}, "structure_after_r2SCAN": {"cell_angstrom": [10.5, 10.5, 30.0], "elements": "O O O Si O O O Si Si Si O O O O Si O O O O O O O O O O Si Si O O O Si Si O Si O O Si O O O Si Si Si O Si O O Si O O O O O O O O Si O Si O O Si Si O Si O Si Si O Si O O O Hf O O Hf O O Hf O O O Hf O O Hf Hf Hf O O Hf Hf O O O Hf Hf O O O O O O O Hf O Hf Hf Hf O O O O O O O Hf O O Hf O O Hf O Hf O O O Hf Hf O Hf O O O O O O O O Hf Hf O O O O O O O O O U O U O O O U O O U O O O Yb O U O O Yb O U", "tags": "10011101101011011000001010011010111000100000101001110010001011000011011122122111111212222111221121222212211112121222111122112111111121211222212111111111111111111111111111111", "positions_angstrom": [[7.112, 4.257, 11.707], [8.244, 7.063, 5.089], [1.873, 1.411, 6.908], [6.938, 2.818, 10.916], [2.741, 6.752, 12.64], [2.274, 6.209, 10.067], [1.326, 9.439, 7.177], [6.102, 5.227, 12.534], [9.853, 1.83, 9.692], [7.905, 9.722, 8.384], [0.271, 2.744, 10.693], [9.821, 8.393, 6.367], [4.557, 4.774, 12.512], [9.081, 0.79, 17.2], [4.308, 3.884, 6.297], [2.985, 3.258, 16.842], [5.68, 3.154, 9.946], [9.495, 9.501, 8.714], [7.973, 9.884, 5.174], [5.726, 4.216, 5.574], [7.394, 2.097, 5.441], [3.8, 10.243, 7.402], [1.101, 8.673, 11.41], [7.485, 3.846, 7.49], [7.328, 5.846, 9.184], [7.238, 3.66, 5.878], [0.405, 1.994, 6.657], [0.062, 0.452, 10.256], [1.944, 4.253, 12.36], [1.698, 5.361, 7.644], [1.245, 7.367, 12.324], [2.68, 9.256, 8.025], [2.895, 3.804, 10.045], [1.38, 10.146, 10.801], [8.282, 2.19, 10.136], [7.784, 0.582, 7.504], [1.443, 4.853, 6.114], [3.001, 4.612, 5.603], [6.489, 1.79, 12.077], [8.394, 4.509, 5.099], [8.338, 4.94, 8.348], [3.43, 1.327, 7.298], [1.965, 6.646, 8.583], [0.536, 7.417, 8.64], [3.081, 5.196, 13.038], [4.382, 4.26, 7.901], [9.651, 4.637, 9.37], [0.031, 8.687, 7.77], [7.431, 8.528, 7.346], [2.371, 9.82, 9.545], [2.039, 0.468, 12.05], [0.78, 7.818, 13.823], [0.649, 3.451, 6.021], [0.347, 5.81, 5.31], [7.077, 9.498, 9.711], [4.195, 2.248, 6.21], [9.213, 5.822, 5.625], [9.158, 5.789, 7.252], [3.191, 6.464, 19.91], [9.852, 1.128, 5.777], [8.588, 7.715, 12.013], [5.559, 1.724, 13.403], [8.248, 0.815, 5.95], [3.086, 7.684, 7.964], [8.273, 8.459, 5.93], [10.147, 2.132, 8.053], [10.159, 5.155, 19.11], [4.228, 3.352, 9.251], [3.798, 1.894, 8.77], [2.64, 1.123, 13.394], [3.992, 1.905, 12.985], [8.649, 8.405, 16.031], [9.284, 0.799, 22.318], [5.361, 9.636, 23.018], [2.514, 7.564, 18.968], [4.087, 2.493, 24.216], [5.56, 5.956, 22.706], [3.416, 10.079, 19.498], [5.893, 9.269, 21.046], [6.868, 8.074, 16.89], [4.516, 5.566, 16.675], [9.618, 7.667, 21.898], [0.643, 5.42, 16.119], [2.98, 7.519, 23.962], [8.498, 9.197, 20.234], [1.192, 4.169, 22.523], [5.454, 2.423, 22.676], [7.914, 0.756, 23.854], [0.522, 6.165, 22.506], [3.621, 5.068, 19.093], [5.891, 3.583, 17.751], [6.573, 4.246, 15.771], [2.74, 4.172, 23.825], [3.541, 9.474, 24.411], [8.94, 3.472, 22.013], [7.287, 6.678, 21.7], [0.122, 2.367, 22.783], [4.959, 1.961, 18.59], [6.159, 7.905, 23.507], [7.009, 5.744, 24.203], [3.946, 4.076, 22.18], [6.474, 4.142, 22.299], [2.208, 5.928, 21.074], [8.874, 9.277, 23.816], [1.286, 8.114, 23.053], [2.288, 3.787, 20.482], [6.024, 0.185, 18.871], [5.7, 5.627, 18.501], [7.84, 3.457, 20.331], [8.135, 7.378, 23.377], [9.195, 1.769, 14.329], [9.283, 2.426, 24.335], [6.814, 7.685, 18.838], [1.609, 2.502, 24.388], [1.71, 5.928, 24.267], [1.264, 0.51, 22.847], [0.791, 2.476, 20.665], [4.948, 8.934, 19.35], [4.901, 8.596, 17.248], [4.782, 6.908, 20.003], [10.371, 9.606, 22.254], [4.014, 7.546, 22.304], [2.325, 7.238, 16.134], [2.269, 1.529, 16.237], [6.298, -0.187, 24.593], [4.878, 9.977, 15.642], [4.199, 0.931, 16.887], [8.562, 1.635, 19.785], [1.44, 0.629, 17.802], [8.442, 7.185, 20.13], [7.309, 0.215, 20.389], [8.262, 9.669, 13.807], [8.046, 4.07, 23.701], [3.428, 2.474, 19.628], [6.577, 0.695, 22.289], [1.167, 4.593, 18.829], [7.173, 5.216, 19.682], [6.808, 2.509, 24.184], [9.439, 5.802, 23.713], [3.964, 0.697, 22.34], [4.165, 5.784, 24.225], [1.658, 9.444, 18.928], [2.839, 0.892, 23.986], [9.514, 6.498, 18.484], [0.468, 8.467, 17.579], [0.557, 9.793, 20.413], [9.246, 3.826, 18.846], [5.938, 2.797, 14.566], [6.766, 10.155, 16.361], [6.096, 8.078, 14.894], [6.651, 5.416, 14.067], [0.412, 2.654, 16.472], [7.693, 7.59, 13.72], [3.042, 0.129, 14.705], [10.24, 3.501, 14.799], [8.436, 3.859, 15.83], [6.858, 6.043, 16.834], [5.696, 0.246, 14.022], [0.322, 7.795, 15.779], [6.192, 6.788, 12.031], [6.101, 2.36, 20.358], [0.965, 4.592, 10.568], [1.632, 2.078, 14.272], [9.777, 4.12, 13.167], [0.295, 6.203, 11.702], [10.325, 1.932, 18.66], [9.96, 5.56, 20.699], [8.708, 0.128, 15.465], [2.921, 4.91, 14.615], [0.21, 9.842, 15.384], [7.262, 7.501, 10.348], [9.161, 6.554, 14.466], [2.594, 5.315, 16.66]]}, "run_times": ["melt and quench of 2 cells with the learned potential PET-MAD, 64 runs (173 atoms): 2,969 to 5,810 s each on 4 vCPUs (AMD EPYC, Intel Xeon).", "r²SCAN relaxation in VASP, 127 runs (173 atoms): 1,730 to 6,597 s each on 16 vCPUs (AMD EPYC, Intel Xeon).", "HSE06 single point in VASP, 4 runs (173 atoms): 1,782 to 3,195 s each on 16 vCPUs (AMD EPYC, Intel Xeon).", "r²SCAN relaxation in VASP, with no result as it passed its time limit: 24,004 s on 16 vCPUs (Intel Xeon)."]}